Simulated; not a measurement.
{"defect": "W in place of Ga", "passivant": "H", "place": "0.3 Å into the amorphous InGaZnO₄ from interface 1, amorphous InGaZnO₄ under amorphous SiO₂", "stack": "amorphous SiO₂ on amorphous InGaZnO₄", "series": ["H beside W on the Ga site of amorphous InGaZnO₄ in a stack of amorphous SiO₂ on amorphous InGaZnO₄, by its depth at interface 1, amorphous InGaZnO₄ under amorphous SiO₂"], "model": "The clean cell has 245 atoms and is 11.0 × 11.0 Å in the plane. It repeats 14 Å of amorphous InGaZnO₄ and 12 Å of amorphous SiO₂, with no vacuum. The periodic stack has 14 Å of amorphous InGaZnO₄ and 12 Å of amorphous SiO₂, with two abrupt interfaces and no hydrogen. Both glasses were melted and quenched together, with walls to keep their cations from mixing, on the learned potential NEP89, and then annealed on the learned potential PET-MAD, while a restraint kept the layers from polarising along the normal. This one was chosen from 8 that r²SCAN relaxed, by their energies, gaps, built-in fields and odd coordinations. r²SCAN aged it by keeping whichever of 644 local disturbances lowered it, and relaxed its atoms and its period at a fixed area. The disorder of so small a cell leaves a built-in field of about 0.6 V/nm in the amorphous SiO₂, in r²SCAN. It is one model of many possible local structures.", "method": "Plane-wave PAW DFT in our DFT code, with waves that fade out about a cutoff of 510 eV and end at 561, the one k-point (¼, ¼, ¼) and 0.01 eV of Gaussian smearing. The meta-GGA r²SCAN and the screened hybrid HSE06 each relaxed all the atoms, at a fixed lattice. The learned potential PET-MAD, which knows no charge, relaxed 42 starts of the bare defect and 80 with the passivant, and proposed their forms. Rough neutral single points, and then the relaxed states' orbitals, suggested which charges could be stable with the Fermi level between about -0.4 and 4.2 eV on HSE06's scale below. No charge past ±4 was tried, nor past ±2 in a cell that differs from the clean one only by an O atom or an added H. r²SCAN relaxed the likeliest forms, and any that were built by rule, with the charge +3, +2, +1, 0, −1, −2 or −3 when bare and +4, +3, +2, +1, 0, −1 or −2 with the passivant. In each charge that the bare defect or the passivated one held, it also relaxed any new form among the lowest two that another learned potential found from those forms and 32 or more distortions. For the bare and the passivated defect that search had two rounds, whose starts and forms are counted together, repeats included. The second had more and other distortions, and handed up to twice as many forms to r²SCAN. In the end, in the model of the images, one Gaussian and its dipole were replaced, unless that gave a lower energy, by three Gaussian charges of either sign, at the defect's centre and 4 Å above and below it, which add up to its own and are fitted to the far atoms' potential. The forms were then ranked again. HSE06 relaxed the lowest of them, and further starts. Each charge's lowest state was then solved again with a free spin and a search for lower electronic states. A charge counts only if it stays at the defect, and its periodic images are removed by this study's own solution of Komsa and Pasquarello's model for layered dielectrics. The single points are only of the charges that HSE06 holds. So small a cell can't show a shallow level. A layer's band edges are calculated apart, in the same functional on a k-mesh, and lined up by the potential at its inner atoms. They are the bulk material's, and lack a thin layer's confinement, though a monolayer's are those of the lone sheet. A crystal's have r²SCAN's shift from spin–orbit coupling, which nothing else has, and a glass's lie in the tails of its bands. No energy has vibrations or temperature.", "known_errors": "Against 10 measured activation energies of H₂'s reaction with dangling bonds and of the H's loss, with zero-point terms, HSE06 was 0.35 eV off on average (16% of their size). That missed our marks, but beat predicting no change between like cases. The others' mean misses were: HISS 0.36 eV (17%), r²SCAN 0.39 eV (18%). At the Si and Ge of a channel, its barriers counted from H₂ in the gas were on average 0.33 eV too low (21%), and its energies to free an H atom 0.48 eV too high (18%). Some of the measured barriers count from H₂ dissolved in the oxide, which could move that first error by 0.1 eV (6%) either way. Those are all in Si, SiGe, SiC or SiO₂, and no other material's, passivant's or step's energy was checked. r²SCAN's anharmonic X–H stretches were on average 2.6% from 12 measured ones, some of them on free surfaces. That failed our check, as it did no better between like cases than predicting no change. Against 10 measured levels of dangling bonds at Si and SiC under SiO₂, HSE06 was 0.58 eV off on average (28% of the gap). That failed our check, as it did no better between like cases than predicting no change. On Si its +1/0 levels were on average 0.31 eV too low (28%), and its 0/−1 levels 0.13 eV too high (12%). On SiC those of a C adatom over a second-layer C, which may not be the measured centre, were 2.01 eV too high (62%). Against 46 measured levels of main-group defects in bulk crystals, placed in the middle of such stacks' channels, HSE06 gave a value for 43, and was 0.13 eV off on average (7% of the gap). That missed our marks, but beat predicting no change between like cases. Against 24 measured levels of transition metals placed likewise, HSE06 was 0.18 eV off on average (13% of the gap). That passed our check. Against 9 measured levels in insulators, which are less surely assigned, HSE06 gave a value for 7, and was 0.54 eV off on average (8% of the insulator's calculated gap), mostly too low. That missed our marks, but beat predicting no change between like cases. Against 36 measured valence offsets at insulators, HSE06 was 0.73 eV off on average (36% of their size), mostly too low. That missed our marks, but beat predicting no change between like cases. HSE06's isotropic hyperfine couplings were a median of 22% from 9 measured ones. That missed our marks, but beat predicting no change between like cases. This stack's HSE06 barrier for holes from amorphous InGaZnO₄ into amorphous SiO₂, as a mean over its interfaces, is 0.81 eV (51%) under one laboratory's measurement. A 4×4 k-mesh moved r²SCAN's formation energies of seven defects by up to 0.03 eV (about 1%) in a stack on Si that is 12 Å wide, and a Si vacancy's by 0.18 eV (about 5%) in one of 11 Å. The search for forms had one round unless the method says two, and it can miss a lower one, above all in a glass. After one round, a harder search put some charge over 0.1 eV lower in r²SCAN in 18 of 70 random defects, by 0.55 eV on average (19% of those formation energies) and up to 1.3. After two, a third round did so in 8 of 50 others, by 0.47 eV on average (23% of those formation energies) and up to 1.0. A state with fewer than two unpaired electrons had our DFT code's light search for lower electronic states, and its standard one lowered none of 180 such states. In 139 defects, VASP's r²SCAN levels on the same structures differed by 0.02 eV on average (0.8% of the first layer's HSE06 gap). In 73 cases drawn at random, a wider search from another seed found a passivated form over 0.1 eV lower in r²SCAN for 21, by up to 3.44 eV (74% of its binding energy). In 69 cases, VASP's r²SCAN binding energy on the same structures differed by 0.03 eV on average (0.5%).", "notes": ["In HSE06's charge +4, +3, +2 and +1 the passivant isn't bonded to W246, as it is in the rest. A level between the two sorts moves the passivant, which may have a barrier.", "The lone interstitial: In HSE06's charge +1 it brings the new bonds Zn45–O140 and O225–H246.", "Bare: In charge +1 the atoms ended in different forms in HSE06 and r²SCAN, so part of their difference is one of structure.", "Bare: A level within about 1 eV of an edge of amorphous InGaZnO₄ may be that of a carrier which the glass traps by itself, beside the defect.", "With the passivant: In HSE06 these atoms have left their sites in the clean stack, by up to 1.6 Å: in charge +4, In22; in charge +1 and 0, O67. The energies and levels of such a charge include that rearrangement.", "With the passivant: In HSE06's charge +4 the stack has rebonded well beyond the defect, and an atom over 5 Å away has moved by over 1 Å. Its energy and levels include that rearrangement.", "With the passivant: A level within about 1 eV of an edge of amorphous InGaZnO₄ may be that of a carrier which the glass traps by itself, beside the defect.", "With the passivant: In charge +3 it lies 0.9 Å into the amorphous SiO₂ from interface 1, amorphous InGaZnO₄ under amorphous SiO₂.", "With the passivant: In charge +2 it lies 0.8 Å into the amorphous SiO₂ from interface 1, amorphous InGaZnO₄ under amorphous SiO₂.", "With the passivant: At a level outside the gap of amorphous InGaZnO₄, one of the two charges would in time give its carrier to those bands. It stays at the defect here, since this thin cell's gap is wider or its own atoms hold it."], "conventions": "Edges, levels and orbitals count from each functional's own valence edge of amorphous InGaZnO₄, where that layer comes nearest to the bare defect, though a lone interstitial inside that layer counts from the edge at its own place. A built-in field makes that edge vary with depth, which moves any energy that changes the charge. A binding energy is what it takes to remove the passivant, and a reaction energy is negative where passivation gives energy off. An energy at an edge or at mid-gap has the Fermi level there in amorphous InGaZnO₄, and each defect in its lowest held charge. Atoms keep their numbers in the clean stack, added ones follow those, and z runs across the layers. Each near atom is at its periodic image nearest the defect, so a bond may cross the cell's edge. An IAO charge is an atom's charge in our DFT code's intrinsic atomic orbitals.", "band_edges_eV": {"HSE06": {"amorphous InGaZnO₄": {"valence": 0.0, "conduction": 2.62}, "amorphous SiO₂": {"valence": -0.38, "conduction": 7.09}}, "HISS": {"amorphous InGaZnO₄": {"valence": 0.0, "conduction": 3.55}, "amorphous SiO₂": {"valence": -0.51, "conduction": 8.04}}, "TASK": {"amorphous InGaZnO₄": {"valence": 0.0, "conduction": 2.47}, "amorphous SiO₂": {"valence": -0.58, "conduction": 7.92}}, "r²SCAN": {"amorphous InGaZnO₄": {"valence": 0.0, "conduction": 1.51}, "amorphous SiO₂": {"valence": -0.39, "conduction": 5.97}}}, "binding_energy_eV": {"against a free H atom": {"with both in charge +3": {"HSE06": 3.38, "HISS": 3.72, "r²SCAN": 3.46}, "with both in charge +2": {"HSE06": 3.24, "HISS": 3.57, "r²SCAN": 3.05}, "with both in charge +1": {"HSE06": 2.25, "HISS": 2.0, "r²SCAN": 2.27}, "at the valence edge": {"HSE06": 5.14, "HISS": 5.78, "r²SCAN": 4.33}, "at mid-gap": {"HSE06": 3.83, "HISS": 4.01, "r²SCAN": 3.57}, "at the conduction edge": {"HSE06": 3.04, "HISS": 2.73, "r²SCAN": 3.05}}, "against interstitial H, as found at one place 6.0 Å into the amorphous InGaZnO₄": {"at the conduction edge, where HSE06 gives that the charge +1": {"HSE06": 0.15, "r²SCAN": -0.06}}}, "effect on the gap of amorphous InGaZnO₄": {"bare, it has a deep level in the gap; with the passivant, it has a deep level in the gap": ["HSE06", "HISS", "TASK", "r²SCAN"]}, "lowest_held_charges_as_the_Fermi_level_rises_through_that_gap": {"bare": {"HSE06": ["+3", "+2", "+1"], "HISS": ["+3", "+2", "+1"], "TASK": ["+3", "+2", "+1"], "r²SCAN": ["+3", "+2"]}, "passivated": {"HSE06": ["+4", "+3", "+2"], "HISS": ["+4", "+3", "+2"], "TASK": ["+4", "+3", "+2"], "r²SCAN": ["+4", "+3", "+2"]}}, "charge_transition_levels_eV": {"bare": {"+3/+2": {"HSE06": 1.89, "HISS": 2.13, "TASK": 1.27, "r²SCAN": 0.94}, "+2/+1": {"HSE06": 2.43, "HISS": 2.71, "TASK": 1.73, "r²SCAN": 1.71}}, "passivated": {"+4/+3": {"HSE06": 1.76, "HISS": 2.06, "TASK": 1.09, "r²SCAN": 0.87}, "+3/+2": {"HSE06": 2.04, "HISS": 2.28, "TASK": 1.37, "r²SCAN": 1.34}, "+2/+1": {"HSE06": 3.42, "HISS": 4.28, "TASK": 2.82, "r²SCAN": 2.5}, "+1/0": {"HSE06": 3.51, "HISS": 4.19, "TASK": 2.35, "r²SCAN": 2.35}}}, "agreement_of_the_functionals": {"spread_of_the_binding_energy_at_mid-gap": "0.44 eV, or 11% of HSE06's binding energy", "all_give_the_reaction_with_the_elements_one_sign": true}, "bare_at_mid-gap_in_HSE06": [{"charge": "+3", "net_spin_moment_mu_B": 0, "atoms": [{"atom": "W246", "bonds_angstrom": {"O65": 1.745, "O194": 1.817, "O241": 1.863, "O67": 1.902, "O245": 1.935}, "iao_charge": 2.06}, {"atom": "In22", "bonds_angstrom": {"O220": 2.022, "O212": 2.079, "O209": 2.11, "O66": 2.131}, "bond_angles_degrees": [83.2, 90.2, 97.8, 118.8, 125.7, 132.6], "iao_charge": 1.28, "iao_charge_in_the_clean_stack": 1.28}, {"atom": "O65", "bonds_angstrom": {"W246": 1.745, "Ga11": 2.105}, "bond_angles_degrees": [147.3], "iao_charge": -0.58, "iao_charge_in_the_clean_stack": -0.79}, {"atom": "O241", "bonds_angstrom": {"Si169": 1.687, "W246": 1.863}, "bond_angles_degrees": [123.6], "iao_charge": -0.74, "iao_charge_in_the_clean_stack": -0.86}, {"atom": "In28", "bonds_angstrom": {"O131": 1.991, "O136": 2.132, "O207": 2.15, "O196": 2.17, "O212": 2.216}, "iao_charge": 1.31, "iao_charge_in_the_clean_stack": 1.3}, {"atom": "O223", "bonds_angstrom": {"Si147": 1.625, "Zn41": 1.935, "In36": 2.415}, "bond_angles_degrees": [86.7, 91.1, 115.6], "iao_charge": -1.03, "iao_charge_in_the_clean_stack": -1.01}, {"atom": "In36", "bonds_angstrom": {"O243": 2.113, "O209": 2.125, "O85": 2.157, "O66": 2.164, "O63": 2.294, "O223": 2.415}, "iao_charge": 1.25, "iao_charge_in_the_clean_stack": 1.23}, {"atom": "O130", "bonds_angstrom": {"Ga14": 1.833, "Zn56": 1.892, "In37": 2.184}, "bond_angles_degrees": [100.9, 117.3, 140.3], "iao_charge": -0.96, "iao_charge_in_the_clean_stack": -0.93}], "new_bonds_angstrom": {"Ga9–O231": 2.16, "In26–O234": 2.47, "In28–O212": 2.22, "In36–O223": 2.42, "In37–O130": 2.18, "Zn49–O61": 2.11, "O65–W246": 1.74, "O67–W246": 1.9, "O194–W246": 1.82, "O241–W246": 1.86, "O245–W246": 1.94}, "broken_bonds_angstrom": {"In22–O65": 2.97, "In22–O241": 2.88, "In28–O223": 3.47, "In36–O130": 3.67, "Zn49–O178": 3.04, "Zn50–O220": 3.38, "Zn56–O194": 2.86}, "largest_move_of_a_host_atom_angstrom": {"within 5 Å": 0.69, "beyond": 0.84}, "localised_orbitals": [{"eV": 2.63, "spin": "both", "filling": 0.0, "share_on_the_near_atoms": 0.95, "largest_shares": {"W246": 0.56, "O241": 0.11, "O194": 0.1}}, {"eV": 3.32, "spin": "both", "filling": 0.0, "share_on_the_near_atoms": 0.81, "largest_shares": {"W246": 0.43, "O65": 0.12, "O241": 0.08, "O67": 0.07}}, {"eV": 3.52, "spin": "both", "filling": 0.0, "share_on_the_near_atoms": 0.72, "largest_shares": {"W246": 0.38, "O65": 0.12, "O194": 0.09}}], "included_correction_for_periodic_images_eV": 0.84}], "passivated_in_HSE06": [{"charge": "+4", "net_spin_moment_mu_B": 0, "atoms": [{"atom": "W246", "bonds_angstrom": {"O65": 1.742, "O194": 1.82, "O241": 1.839, "O245": 1.928, "O67": 1.935}, "iao_charge": 2.08}, {"atom": "H247", "bonds_angstrom": {"O66": 0.965}, "iao_charge": 0.44}, {"atom": "In22", "bonds_angstrom": {"O220": 2.032, "O196": 2.092, "O209": 2.103, "O212": 2.109}, "bond_angles_degrees": [80.1, 94.1, 100.9, 113.2, 134.5, 140.8], "iao_charge": 1.25, "iao_charge_in_the_clean_stack": 1.28}, {"atom": "O65", "bonds_angstrom": {"W246": 1.742, "Ga11": 1.976}, "bond_angles_degrees": [148.9], "iao_charge": -0.57, "iao_charge_in_the_clean_stack": -0.79}, {"atom": "O66", "bonds_angstrom": {"H247": 0.965, "Si147": 1.708, "In36": 2.179}, "bond_angles_degrees": [109.5, 110.9, 129.8], "iao_charge": -0.77, "iao_charge_in_the_clean_stack": -0.89}, {"atom": "O241", "bonds_angstrom": {"Si169": 1.689, "W246": 1.839}, "bond_angles_degrees": [124.1], "iao_charge": -0.73, "iao_charge_in_the_clean_stack": -0.86}, {"atom": "In26", "bonds_angstrom": {"O220": 2.047, "O226": 2.052, "O79": 2.124, "O202": 2.191, "O136": 2.37}, "iao_charge": 1.27, "iao_charge_in_the_clean_stack": 1.23}, {"atom": "O196", "bonds_angstrom": {"Ga18": 1.862, "In22": 2.092, "In28": 2.257}, "bond_angles_degrees": [98.3, 102.7, 114.6], "iao_charge": -0.84, "iao_charge_in_the_clean_stack": -0.86}], "new_bonds_angstrom": {"Ga9–O231": 2.05, "In22–O196": 2.09, "In26–O202": 2.19, "In28–O212": 2.42, "In37–O130": 2.21, "Zn49–O61": 2.07, "Zn50–O214": 2.24, "Zn52–O179": 2.23, "O65–W246": 1.74, "O66–H247": 0.97, "O67–W246": 1.94, "O194–W246": 1.82, "O241–W246": 1.84, "O245–W246": 1.93}, "broken_bonds_angstrom": {"In22–O65": 3.75, "In22–O66": 3.97, "In22–O241": 3.78, "In26–O196": 3.16, "In30–O202": 2.92, "In36–O130": 3.12, "Zn49–O178": 3.34, "Zn50–O220": 3.77, "Zn54–O61": 2.49, "Zn56–O194": 2.74, "Zn60–O62": 2.79}, "largest_move_of_a_host_atom_angstrom": {"within 5 Å": 1.63, "beyond": 1.11}, "localised_orbitals": [{"eV": 2.35, "spin": "both", "filling": 0.0, "share_on_the_near_atoms": 0.92, "largest_shares": {"W246": 0.56, "O241": 0.13, "O194": 0.1}}, {"eV": 3.06, "spin": "both", "filling": 0.0, "share_on_the_near_atoms": 0.82, "largest_shares": {"W246": 0.47, "O65": 0.14, "O241": 0.09, "O67": 0.07}}, {"eV": 3.23, "spin": "both", "filling": 0.0, "share_on_the_near_atoms": 0.73, "largest_shares": {"W246": 0.41, "O65": 0.12, "O194": 0.1}}], "included_correction_for_periodic_images_eV": 1.4, "near_atoms_angstrom": {"W246": [-0.89, 0.5, 0.76], "O67": [0.97, 0.81, 0.36], "O65": [-1.48, -0.24, -0.7], "O194": [-0.26, -0.88, 1.76], "Zn56": [2.22, -0.82, 0.59], "O130": [1.95, -1.15, -1.29], "O245": [-0.79, 2.43, 0.65], "In37": [1.7, 0.97, -1.85], "O241": [-2.43, 0.65, 1.76], "Ga11": [-1.92, -1.89, -1.7], "Zn52": [1.34, 2.68, 1.15], "Si149": [0.49, -1.93, 2.85], "Ga14": [1.23, -2.76, -1.81], "O176": [-1.96, -3.0, 0.12], "O105": [2.07, -1.83, 2.33], "O61": [-0.51, -2.75, -2.48], "O109": [-1.17, 2.12, 3.32], "O220": [-3.05, 1.85, -2.31], "Si169": [-2.47, 1.17, 3.37], "O136": [-3.08, 3.54, -0.02], "O202": [-0.95, 4.51, -0.93], "Si147": [-3.34, -3.21, 0.98], "O66": [-4.35, -1.86, 0.72], "O79": [-1.06, 3.14, -3.68], "H247": [-4.54, -1.43, 1.57], "In22": [-4.68, 1.65, -1.11], "In26": [-2.52, 3.83, -2.3], "Ga18": [3.72, 3.31, -1.38], "In36": [4.98, -1.6, -0.66], "O209": [-5.26, -0.19, -1.95], "O212": [-5.27, 1.86, 0.9], "In28": [-4.85, 4.25, 0.91], "O196": [-5.46, 3.6, -1.16], "O226": [-3.13, -5.26, -2.76]}}, {"charge": "+3", "net_spin_moment_mu_B": 1, "atoms": [{"atom": "W246", "bonds_angstrom": {"O194": 1.808, "O65": 1.866, "O245": 1.924, "O241": 1.983, "O67": 1.992}, "iao_charge": 1.91}, {"atom": "H247", "bonds_angstrom": {"O127": 0.98}, "iao_charge": 0.4}, {"atom": "Ga4", "bonds_angstrom": {"O121": 1.84, "O237": 1.844, "O74": 1.88, "O234": 1.998, "O225": 2.138}, "iao_charge": 1.05, "iao_charge_in_the_clean_stack": 1.07}, {"atom": "O79", "bonds_angstrom": {"Ga9": 1.874, "In32": 2.044, "In26": 2.124}, "bond_angles_degrees": [99.7, 118.3, 140.8], "iao_charge": -0.81, "iao_charge_in_the_clean_stack": -0.79}, {"atom": "In27", "bonds_angstrom": {"O231": 2.096, "O89": 2.139, "O232": 2.215, "O192": 2.221, "O221": 2.236, "O121": 2.292}, "iao_charge": 1.17, "iao_charge_in_the_clean_stack": 1.17}, {"atom": "O225", "bonds_angstrom": {"Zn45": 2.062, "Zn47": 2.08, "Ga4": 2.138, "In35": 2.2}, "bond_angles_degrees": [85.9, 91.0, 96.4, 101.6, 121.0, 164.9], "iao_charge": -1.07, "iao_charge_in_the_clean_stack": -1.12}, {"atom": "In28", "bonds_angstrom": {"O131": 1.976, "O196": 2.114, "O207": 2.147, "O136": 2.168, "O212": 2.257}, "iao_charge": 1.3, "iao_charge_in_the_clean_stack": 1.3}, {"atom": "O223", "bonds_angstrom": {"Si147": 1.623, "Zn41": 1.905}, "bond_angles_degrees": [106.8], "iao_charge": -1.07, "iao_charge_in_the_clean_stack": -1.01}], "new_bonds_angstrom": {"Ga4–O225": 2.14, "In28–O212": 2.26, "In37–O130": 2.18, "In37–O214": 2.38, "Zn45–O140": 2.17, "Zn52–O188": 2.01, "Zn54–O108": 2.22, "O65–W246": 1.87, "O67–W246": 1.99, "O127–H247": 0.98, "O194–W246": 1.81, "O241–W246": 1.98, "O245–W246": 1.92}, "broken_bonds_angstrom": {"Ga4–O79": 3.2, "In27–O225": 2.85, "In28–O223": 2.96, "In37–O188": 2.86, "Zn54–O61": 2.81, "Zn56–O194": 2.63}, "largest_move_of_a_host_atom_angstrom": {"within 5 Å": 0.84, "beyond": 0.7}, "hirshfeld_spins": {"W246": 0.76}, "hyperfine_couplings_MHz": [{"atom": "In22", "isotope": "In-115", "isotropic": 546.8, "principal_values": [536.3, 538.0, 566.0]}, {"atom": "W246", "isotope": "W-183", "isotropic": -87.4, "principal_values": [-154.4, -63.3, -44.6]}, {"atom": "O65", "isotope": "O-17", "isotropic": -4.7, "principal_values": [-24.7, 4.0, 6.6]}, {"atom": "O67", "isotope": "O-17", "isotropic": -3.7, "principal_values": [-24.1, 6.4, 6.7]}], "localised_orbitals": [{"eV": 0.39, "spin": "up", "filling": 1.0, "share_on_the_near_atoms": 0.9, "largest_shares": {"W246": 0.57, "O65": 0.1, "O67": 0.1}}, {"eV": 2.65, "spin": "up", "filling": 0.0, "share_on_the_near_atoms": 0.87, "largest_shares": {"W246": 0.55, "O194": 0.1}}, {"eV": 3.04, "spin": "down", "filling": 0.0, "share_on_the_near_atoms": 0.89, "largest_shares": {"W246": 0.58, "O194": 0.1}}, {"eV": 3.18, "spin": "down", "filling": 0.0, "share_on_the_near_atoms": 0.65, "largest_shares": {"W246": 0.43, "In22": 0.08}}], "included_correction_for_periodic_images_eV": 1.0}, {"charge": "+2", "net_spin_moment_mu_B": 2, "atoms": [{"atom": "W246", "bonds_angstrom": {"O65": 1.892, "O194": 1.916, "O245": 1.976, "O67": 2.044, "O241": 2.079}, "iao_charge": 1.67}, {"atom": "H247", "bonds_angstrom": {"O127": 0.978}, "iao_charge": 0.4}, {"atom": "Ga4", "bonds_angstrom": {"O121": 1.814, "O237": 1.829, "O234": 1.867, "O74": 1.87}, "bond_angles_degrees": [89.6, 91.6, 99.9, 122.9, 123.9, 130.2], "iao_charge": 1.07, "iao_charge_in_the_clean_stack": 1.07}, {"atom": "O79", "bonds_angstrom": {"Ga9": 1.908, "In32": 2.059, "In26": 2.197}, "bond_angles_degrees": [96.7, 121.0, 142.0], "iao_charge": -0.81, "iao_charge_in_the_clean_stack": -0.79}, {"atom": "In28", "bonds_angstrom": {"O131": 1.979, "O196": 2.114, "O207": 2.148, "O136": 2.16, "O212": 2.271}, "iao_charge": 1.3, "iao_charge_in_the_clean_stack": 1.3}, {"atom": "O223", "bonds_angstrom": {"Si147": 1.625, "Zn41": 1.901}, "bond_angles_degrees": [105.7], "iao_charge": -1.07, "iao_charge_in_the_clean_stack": -1.01}], "new_bonds_angstrom": {"In28–O212": 2.27, "In37–O130": 2.29, "Zn52–O188": 2.11, "O65–W246": 1.89, "O67–W246": 2.04, "O127–H247": 0.98, "O194–W246": 1.92, "O241–W246": 2.08, "O245–W246": 1.98}, "broken_bonds_angstrom": {"Ga4–O79": 2.66, "In28–O223": 2.88}, "largest_move_of_a_host_atom_angstrom": {"within 5 Å": 0.68, "beyond": 0.32}, "hirshfeld_spins": {"W246": 1.55}, "hyperfine_couplings_MHz": [{"atom": "W246", "isotope": "W-183", "isotropic": -82.6, "principal_values": [-104.0, -96.5, -47.2]}, {"atom": "O65", "isotope": "O-17", "isotropic": -1.8, "principal_values": [-10.6, 1.8, 3.6]}, {"atom": "O194", "isotope": "O-17", "isotropic": 5.1, "principal_values": [-2.1, 7.3, 10.0]}, {"atom": "O241", "isotope": "O-17", "isotropic": -1.2, "principal_values": [-9.2, 1.3, 4.3]}], "localised_orbitals": [{"eV": 1.23, "spin": "up", "filling": 1.0, "share_on_the_near_atoms": 0.92, "largest_shares": {"W246": 0.61, "O65": 0.1}}, {"eV": 1.41, "spin": "up", "filling": 1.0, "share_on_the_near_atoms": 0.95, "largest_shares": {"W246": 0.62}}, {"eV": 4.21, "spin": "up", "filling": 0.0, "share_on_the_near_atoms": 0.42, "largest_shares": {"W246": 0.25, "O65": 0.05, "O194": 0.05, "Ga11": 0.04}}, {"eV": 4.38, "spin": "up", "filling": 0.0, "share_on_the_near_atoms": 0.35, "largest_shares": {"W246": 0.2, "O65": 0.05, "O194": 0.04}}, {"eV": 4.77, "spin": "down", "filling": 0.0, "share_on_the_near_atoms": 0.4, "largest_shares": {"W246": 0.22, "Zn56": 0.04}}], "included_correction_for_periodic_images_eV": 0.48}, {"charge": "+1", "net_spin_moment_mu_B": 1, "atoms": [{"atom": "W246", "bonds_angstrom": {"O67": 1.828, "O65": 1.967, "O245": 1.981, "O194": 2.04, "O241": 2.051, "In37": 3.003}, "iao_charge": 1.59}, {"atom": "H247", "bonds_angstrom": {"O176": 0.998}, "iao_charge": 0.38}, {"atom": "In25", "bonds_angstrom": {"O83": 2.044, "O202": 2.069, "O188": 2.089, "O123": 2.139, "O203": 2.166}, "iao_charge": 1.23, "iao_charge_in_the_clean_stack": 1.19}, {"atom": "O184", "bonds_angstrom": {"Si151": 1.645, "Zn52": 1.913, "In30": 2.153}, "bond_angles_degrees": [115.0, 117.1, 125.0], "iao_charge": -1.0, "iao_charge_in_the_clean_stack": -1.01}, {"atom": "In30", "bonds_angstrom": {"O107": 1.971, "O127": 2.092, "O184": 2.153, "O202": 2.213, "O123": 2.255}, "iao_charge": 1.31, "iao_charge_in_the_clean_stack": 1.3}, {"atom": "O176", "bonds_angstrom": {"H247": 0.998, "Si147": 1.682, "Ga11": 2.187}, "bond_angles_degrees": [98.1, 113.1, 122.6], "iao_charge": -0.79, "iao_charge_in_the_clean_stack": -0.86}, {"atom": "In37", "bonds_angstrom": {"O128": 2.111, "O188": 2.118, "O70": 2.177, "W246": 3.003}, "bond_angles_degrees": [86.4, 87.4, 102.4, 105.0, 120.5, 136.2], "iao_charge": 0.7, "iao_charge_in_the_clean_stack": 1.23}, {"atom": "O67", "bonds_angstrom": {"W246": 1.828, "Zn52": 1.959, "Zn56": 1.978}, "bond_angles_degrees": [100.8, 104.8, 125.4], "iao_charge": -0.88, "iao_charge_in_the_clean_stack": -1.04}], "new_bonds_angstrom": {"In30–O184": 2.15, "In37–W246": 3.0, "Zn52–O179": 2.28, "Zn53–O123": 2.27, "Zn54–O108": 2.21, "O65–W246": 1.97, "O67–W246": 1.83, "O176–H247": 1.0, "O194–W246": 2.04, "O241–W246": 2.05, "O245–W246": 1.98}, "broken_bonds_angstrom": {"In25–O184": 3.08, "In30–O176": 3.26, "In37–O67": 3.25, "Zn50–O220": 2.95, "Zn54–O61": 3.04, "Zn56–O194": 2.52}, "largest_move_of_a_host_atom_angstrom": {"within 5 Å": 1.63, "beyond": 0.65}, "hirshfeld_spins": {"W246": 0.83}, "hyperfine_couplings_MHz": [{"atom": "In37", "isotope": "In-115", "isotropic": -973.2, "principal_values": [-993.1, -965.4, -961.0]}, {"atom": "W246", "isotope": "W-183", "isotropic": -64.4, "principal_values": [-130.6, -39.8, -22.8]}, {"atom": "O245", "isotope": "O-17", "isotropic": -2.6, "principal_values": [-24.7, 8.2, 8.7]}, {"atom": "O194", "isotope": "O-17", "isotropic": -2.6, "principal_values": [-23.4, 7.4, 8.3]}], "localised_orbitals": [{"eV": 0.95, "spin": "up", "filling": 1.0, "share_on_the_near_atoms": 0.73, "largest_shares": {"W246": 0.27, "In37": 0.23, "O65": 0.05, "O241": 0.05}}, {"eV": 1.15, "spin": "down", "filling": 1.0, "share_on_the_near_atoms": 0.69, "largest_shares": {"In37": 0.28, "W246": 0.21, "O130": 0.06, "O128": 0.05}}, {"eV": 1.68, "spin": "up", "filling": 1.0, "share_on_the_near_atoms": 0.93, "largest_shares": {"W246": 0.58, "O245": 0.1, "O194": 0.09}}, {"eV": 4.19, "spin": "up", "filling": 0.0, "share_on_the_near_atoms": 0.7, "largest_shares": {"W246": 0.41, "O67": 0.08, "O65": 0.07}}, {"eV": 4.3, "spin": "up", "filling": 0.0, "share_on_the_near_atoms": 0.59, "largest_shares": {"W246": 0.33, "O67": 0.05}}, {"eV": 4.42, "spin": "down", "filling": 0.0, "share_on_the_near_atoms": 0.59, "largest_shares": {"W246": 0.32, "O67": 0.08, "In37": 0.07}}], "included_correction_for_periodic_images_eV": 0.1}, {"charge": "0", "net_spin_moment_mu_B": 0, "atoms": [{"atom": "W246", "bonds_angstrom": {"H247": 1.694, "O67": 1.86, "O194": 1.933, "O65": 1.948, "O245": 2.071, "O241": 2.1}, "iao_charge": 1.59}, {"atom": "H247", "bonds_angstrom": {"W246": 1.694}, "iao_charge": -0.17}, {"atom": "In28", "bonds_angstrom": {"O131": 1.994, "O136": 2.128, "O207": 2.143, "O196": 2.152, "O212": 2.3}, "iao_charge": 1.3, "iao_charge_in_the_clean_stack": 1.3}, {"atom": "O223", "bonds_angstrom": {"Si147": 1.625, "Zn41": 1.894}, "bond_angles_degrees": [103.6], "iao_charge": -1.06, "iao_charge_in_the_clean_stack": -1.01}, {"atom": "In37", "bonds_angstrom": {"O128": 2.097, "O188": 2.108, "O70": 2.162}, "bond_angles_degrees": [84.5, 91.1, 115.0], "iao_charge": 0.79, "iao_charge_in_the_clean_stack": 1.23}, {"atom": "O67", "bonds_angstrom": {"W246": 1.86, "Zn52": 1.941, "Zn56": 1.968}, "bond_angles_degrees": [99.6, 105.5, 132.9], "iao_charge": -0.93, "iao_charge_in_the_clean_stack": -1.04}, {"atom": "Zn50", "bonds_angstrom": {"O70": 1.94, "O209": 2.01, "O78": 2.114, "O114": 2.142}, "bond_angles_degrees": [78.5, 86.0, 89.2, 110.0, 157.6, 158.6], "iao_charge": 1.51, "iao_charge_in_the_clean_stack": 1.53}, {"atom": "O220", "bonds_angstrom": {"In26": 2.023, "In32": 2.117, "In22": 2.148}, "bond_angles_degrees": [101.6, 118.3, 124.4], "iao_charge": -0.85, "iao_charge_in_the_clean_stack": -0.93}], "new_bonds_angstrom": {"In28–O212": 2.3, "O65–W246": 1.95, "O67–W246": 1.86, "O194–W246": 1.93, "O241–W246": 2.1, "O245–W246": 2.07, "W246–H247": 1.69}, "broken_bonds_angstrom": {"In28–O223": 2.85, "In37–O67": 3.14, "Zn50–O220": 2.96, "Zn56–O194": 2.85}, "largest_move_of_a_host_atom_angstrom": {"within 5 Å": 1.54, "beyond": 0.6}, "localised_orbitals": [{"eV": 1.85, "spin": "both", "filling": 1.0, "share_on_the_near_atoms": 0.84, "largest_shares": {"W246": 0.27, "In37": 0.2, "H247": 0.09, "O194": 0.09}}, {"eV": 4.49, "spin": "both", "filling": 0.0, "share_on_the_near_atoms": 0.59, "largest_shares": {"W246": 0.31, "O67": 0.06}}, {"eV": 4.7, "spin": "both", "filling": 0.0, "share_on_the_near_atoms": 0.64, "largest_shares": {"W246": 0.36, "O65": 0.07, "O67": 0.06}}], "included_correction_for_periodic_images_eV": 0.0}], "hydrogen's_vibrations_in_r²SCAN": {"charge": "+4", "stretches_with_only_that_bond's_atoms_moving_per_cm": [{"bond": "O66–H247", "length_angstrom": 0.968, "with_H": {"harmonic": 3740, "anharmonic_fundamental": 3576}, "with_D": {"harmonic": 2723, "anharmonic_fundamental": 2635}}], "harmonic_modes_of_its_H_with_all_other_atoms_held_per_cm": [359, 1032, 3634], "their_zero_point_energy_eV": {"H": 0.311, "D": 0.22}}, "higher_forms_with_the_passivant": {"charge +4": {"HSE06": [{"eV_higher": 0.27, "net_spin_moment_mu_B": 0, "new_bonds_angstrom": {"Ga4–O225": 2.07, "Ga16–O68": 2.11, "In28–O212": 2.26, "In37–O130": 2.13, "In37–O214": 2.18, "Zn45–O140": 2.13, "Zn49–O61": 2.12, "Zn51–O103": 2.21, "Zn52–O188": 2.05, "Zn54–O108": 2.17, "O65–W246": 1.77, "O67–W246": 1.84, "O127–H247": 0.98, "O194–W246": 1.81, "O241–W246": 1.9, "O245–W246": 1.95}, "broken_bonds_angstrom": {"Ga4–O79": 3.21, "In22–O65": 2.69, "In22–O241": 2.66, "In27–O225": 2.93, "In28–O223": 3.11, "In34–O103": 2.82, "In36–O130": 3.19, "In37–O67": 3.27, "In37–O188": 2.68, "Zn49–O178": 2.52, "Zn54–O61": 2.85, "Zn56–O194": 2.91, "Zn60–O68": 2.61}}], "r²SCAN": [{"eV_higher": 0.16, "net_spin_moment_mu_B": 0, "new_bonds_angstrom": {"Ga4–O225": 2.08, "Ga10–O218": 2.28, "Ga16–O68": 2.08, "In28–O212": 2.29, "In37–O130": 2.16, "In37–O214": 2.21, "Zn49–O61": 2.14, "Zn51–O103": 2.2, "Zn52–O188": 2.04, "Zn54–O108": 2.16, "O65–W246": 1.78, "O67–W246": 1.85, "O127–H247": 0.98, "O194–W246": 1.82, "O241–W246": 1.92, "O245–W246": 1.95}, "broken_bonds_angstrom": {"Ga4–O79": 3.22, "In22–O65": 2.67, "In27–O225": 2.89, "In28–O223": 2.97, "In36–O130": 3.07, "In37–O67": 3.23, "In37–O188": 2.57, "Zn49–O178": 2.44, "Zn54–O61": 2.82, "Zn56–O194": 2.92, "Zn60–O68": 2.64}}, {"eV_higher": 0.4, "net_spin_moment_mu_B": 0, "new_bonds_angstrom": {"Ga9–O231": 2.1, "In22–O196": 2.28, "In26–O234": 2.32, "In28–O212": 2.22, "In30–O184": 2.26, "In36–O178": 2.37, "In37–O130": 2.19, "Zn49–O61": 2.07, "Zn50–O214": 2.28, "Zn53–O123": 2.12, "Zn54–O108": 2.25, "Zn56–O243": 2.28, "O65–W246": 1.75, "O66–H247": 0.96, "O67–W246": 1.88, "O127–Si147": 1.72, "O194–W246": 1.81, "O241–W246": 1.86, "O245–W246": 2.1}, "broken_bonds_angstrom": {"In22–O65": 3.54, "In22–O241": 3.46, "In25–O184": 2.91, "In36–O130": 3.73, "Zn44–O89": 2.76, "Zn49–O178": 3.43, "Zn50–O220": 3.69, "Zn54–O61": 2.91, "Zn56–O67": 2.46, "Zn56–O194": 2.98, "O66–Si147": 3.91}}, {"eV_higher": 0.66, "net_spin_moment_mu_B": 0, "new_bonds_angstrom": {"Ga9–O231": 2.11, "In26–O234": 2.41, "In28–O212": 2.34, "In30–O184": 2.13, "Zn49–O61": 2.1, "Zn52–O179": 2.26, "Zn53–O123": 2.13, "Zn54–O108": 2.22, "O65–W246": 1.75, "O67–W246": 1.93, "O176–H247": 1.0, "O194–W246": 1.85, "O241–W246": 1.89, "O245–W246": 1.85}, "broken_bonds_angstrom": {"In22–O65": 2.97, "In22–O241": 2.68, "In25–O184": 2.91, "In28–O223": 2.98, "In30–O176": 3.5, "In36–O130": 3.27, "Zn44–O89": 2.67, "Zn49–O178": 3.02, "Zn50–O220": 3.42, "Zn52–O245": 2.61, "Zn54–O61": 3.09, "Zn56–O194": 2.76}}, {"eV_higher": 0.7, "net_spin_moment_mu_B": 0, "new_bonds_angstrom": {"Ga9–O231": 2.07, "In26–O234": 2.46, "In30–O184": 2.14, "In30–O244": 2.43, "Zn49–O61": 2.21, "Zn52–O188": 2.11, "Zn53–O123": 2.17, "Zn54–O108": 2.18, "O65–W246": 1.76, "O67–W246": 1.93, "O176–H247": 1.01, "O194–W246": 1.83, "O241–W246": 1.9, "O245–W246": 1.87}, "broken_bonds_angstrom": {"In22–O65": 2.86, "In22–O241": 2.58, "In25–O184": 2.88, "In30–O176": 3.53, "Zn44–O89": 2.71, "Zn49–O178": 2.66, "Zn50–O220": 3.14, "Zn54–O61": 3.1, "Zn56–O194": 2.69}}, {"eV_higher": 0.96, "net_spin_moment_mu_B": 0, "new_bonds_angstrom": {"Ga9–O231": 2.09, "In32–O114": 2.3, "In37–O130": 2.21, "Zn49–O61": 2.13, "Zn52–O179": 2.23, "O65–W246": 1.75, "O67–W246": 1.9, "O128–H247": 0.97, "O194–W246": 1.81, "O241–W246": 1.92, "O245–W246": 1.94}, "broken_bonds_angstrom": {"Ga17–O114": 3.04, "Ga20–O242": 2.6, "In22–O65": 2.84, "In32–O128": 2.55, "In36–O130": 3.23, "Zn49–O178": 2.97, "Zn50–O220": 2.87, "Zn54–O61": 2.79, "Zn56–O194": 2.82}}, {"eV_higher": 1.02, "net_spin_moment_mu_B": 0, "new_bonds_angstrom": {"Ga16–O68": 2.07, "In22–O205": 2.32, "In26–O234": 2.47, "In28–O212": 2.15, "In29–O211": 2.19, "In36–O223": 2.32, "In37–O130": 2.13, "In37–O214": 2.21, "Zn49–O61": 2.11, "Zn51–O103": 2.15, "Zn52–O188": 2.1, "Zn52–O202": 2.09, "Zn53–O196": 2.2, "Zn54–O102": 2.23, "Zn54–O108": 2.13, "O65–W246": 1.75, "O67–W246": 1.83, "O109–W246": 2.27, "O194–W246": 1.9, "O241–W246": 2.18, "O241–H247": 1.02, "O245–W246": 1.85}, "broken_bonds_angstrom": {"Ga11–O65": 3.2, "In22–O241": 3.21, "In25–O188": 3.03, "In28–O223": 3.85, "In29–O119": 3.98, "In29–O122": 3.21, "In30–O202": 3.55, "In32–O220": 2.61, "In34–O103": 2.79, "In36–O130": 3.67, "In37–O67": 3.63, "Zn52–O245": 2.88, "Zn53–O243": 2.73, "Zn54–O61": 3.24, "Zn54–O205": 4.16, "Zn56–O194": 2.85, "Zn59–O117": 2.52, "Zn60–O68": 2.76}}, {"eV_higher": 2.24, "net_spin_moment_mu_B": 0, "new_bonds_angstrom": {"Ga9–O231": 2.15, "In26–O234": 2.41, "In28–O212": 2.29, "In37–O130": 2.17, "In37–O214": 2.46, "Zn49–O61": 2.13, "Zn52–O188": 2.04, "O65–W246": 1.75, "O67–W246": 2.06, "O67–H247": 0.99, "O109–W246": 2.66, "O194–W246": 1.83, "O241–W246": 1.84, "O245–W246": 1.91}, "broken_bonds_angstrom": {"In22–O65": 2.81, "In22–O241": 2.63, "In28–O223": 3.02, "In36–O130": 3.5, "In37–O67": 3.65, "Zn49–O178": 2.98, "Zn50–O220": 2.73, "Zn56–O194": 2.91}}]}, "charge +3": {"r²SCAN": [{"eV_higher": 0.24, "net_spin_moment_mu_B": 1, "new_bonds_angstrom": {"Ga9–O231": 2.07, "Ga18–O188": 2.22, "In22–O70": 2.47, "In22–O196": 2.12, "In26–O202": 2.22, "In28–O212": 2.36, "Zn49–O61": 2.1, "Zn50–O214": 2.13, "Zn52–O179": 2.29, "O65–W246": 1.76, "O66–H247": 0.97, "O67–W246": 2.01, "O194–W246": 1.9, "O241–W246": 1.94, "O245–W246": 1.98}, "broken_bonds_angstrom": {"In22–O65": 3.84, "In22–O66": 3.96, "In22–O241": 3.99, "In26–O196": 3.13, "In30–O202": 2.97, "In36–O130": 2.67, "Zn49–O178": 3.04, "Zn50–O220": 3.7, "Zn56–O194": 2.42, "Zn60–O62": 2.69}}, {"eV_higher": 0.47, "net_spin_moment_mu_B": 1, "new_bonds_angstrom": {"Ga9–O231": 2.12, "In30–O184": 2.15, "Zn49–O61": 2.17, "Zn53–O123": 2.14, "Zn54–O108": 2.21, "O65–W246": 1.76, "O67–W246": 1.99, "O176–H247": 1.01, "O194–W246": 1.89, "O241–W246": 2.01, "O245–W246": 1.94}, "broken_bonds_angstrom": {"In22–O65": 2.9, "In25–O184": 2.81, "In30–O176": 3.45, "Zn49–O178": 2.71, "Zn50–O220": 3.23, "Zn54–O61": 3.07, "Zn56–O194": 2.6}}, {"eV_higher": 0.51, "net_spin_moment_mu_B": 1, "new_bonds_angstrom": {"Ga9–O231": 2.09, "In26–O234": 2.49, "In30–O184": 2.15, "In30–O244": 2.42, "Zn52–O188": 2.13, "Zn53–O123": 2.25, "Zn54–O108": 2.18, "O65–W246": 1.89, "O67–W246": 2.01, "O176–H247": 1.0, "O194–W246": 1.84, "O241–W246": 1.97, "O245–W246": 1.86}, "broken_bonds_angstrom": {"In25–O184": 2.88, "In30–O176": 3.5, "Zn54–O61": 3.09, "Zn56–O194": 2.56}}, {"eV_higher": 0.62, "net_spin_moment_mu_B": 1, "new_bonds_angstrom": {"Ga9–O231": 2.06, "Ga18–O188": 2.13, "In22–O70": 2.4, "In22–O196": 2.1, "In26–O202": 2.24, "In28–O212": 2.28, "In37–O130": 2.17, "Zn49–O61": 2.07, "Zn50–O208": 2.26, "Zn50–O214": 2.06, "O65–W246": 1.75, "O67–W246": 1.95, "O194–W246": 1.87, "O241–W246": 2.13, "O241–H247": 1.02, "O245–W246": 1.97}, "broken_bonds_angstrom": {"In22–O65": 3.95, "In22–O66": 3.97, "In22–O241": 4.1, "In26–O196": 3.13, "In28–O223": 2.69, "In30–O202": 2.99, "In36–O130": 3.33, "Zn49–O178": 3.09, "Zn50–O78": 2.78, "Zn50–O220": 3.91, "Zn56–O194": 2.74, "Zn60–O62": 2.67}}, {"eV_higher": 0.75, "net_spin_moment_mu_B": 1, "new_bonds_angstrom": {"Ga9–O231": 2.08, "In22–O70": 2.48, "In22–O196": 2.11, "In26–O202": 2.21, "In37–O130": 2.19, "Zn49–O61": 2.08, "Zn50–O214": 2.13, "Zn52–O179": 2.29, "O65–W246": 1.75, "O67–W246": 1.96, "O194–W246": 1.88, "O241–W246": 2.14, "O241–H247": 1.0, "O245–W246": 1.95}, "broken_bonds_angstrom": {"In22–O65": 3.88, "In22–O66": 3.91, "In22–O241": 3.84, "In26–O196": 3.11, "In30–O202": 2.92, "In36–O130": 3.13, "Zn49–O178": 2.93, "Zn50–O220": 3.77, "Zn56–O194": 2.81, "Zn60–O62": 2.63}}, {"eV_higher": 1.22, "net_spin_moment_mu_B": 1, "new_bonds_angstrom": {"Ga9–O231": 2.15, "In26–O234": 2.39, "In32–O62": 2.48, "O65–W246": 1.87, "O67–W246": 2.02, "O194–W246": 1.82, "O220–H247": 0.97, "O241–W246": 1.98, "O245–W246": 1.91}, "broken_bonds_angstrom": {"Zn49–O178": 2.64, "Zn50–O220": 3.35, "Zn56–O194": 2.65, "Zn60–O62": 3.12}}, {"eV_higher": 1.5, "net_spin_moment_mu_B": 1, "new_bonds_angstrom": {"Ga16–O68": 2.12, "In22–O205": 2.36, "In28–O212": 2.24, "In29–O211": 2.19, "In37–O130": 2.12, "In37–O214": 2.27, "Zn49–O61": 2.12, "Zn51–O103": 2.18, "Zn52–O188": 2.12, "Zn52–O202": 2.1, "Zn54–O102": 2.29, "Zn54–O108": 2.1, "O65–W246": 1.76, "O67–W246": 1.87, "O109–W246": 2.28, "O194–W246": 2.05, "O241–W246": 2.3, "O241–H247": 0.98, "O245–W246": 1.9}, "broken_bonds_angstrom": {"Ga11–O65": 3.11, "In22–O241": 3.18, "In25–O188": 2.97, "In28–O223": 3.37, "In29–O119": 3.98, "In29–O122": 3.2, "In30–O202": 3.48, "In34–O103": 2.78, "In36–O130": 3.36, "In37–O67": 3.42, "Zn52–O245": 2.85, "Zn54–O61": 3.14, "Zn54–O205": 4.04, "Zn56–O105": 2.66, "Zn59–O117": 2.5, "Zn60–O68": 2.71}}, {"eV_higher": 1.64, "net_spin_moment_mu_B": 1, "new_bonds_angstrom": {"Ga10–O218": 2.27, "Ga16–O68": 2.21, "In28–O212": 2.25, "In37–O130": 2.18, "In37–O214": 2.26, "Zn51–O103": 2.26, "Zn52–O188": 2.03, "Zn54–O108": 2.13, "O65–W246": 1.83, "O67–W246": 1.93, "O194–W246": 1.82, "O241–W246": 2.2, "O241–H247": 0.98, "O245–W246": 1.92}, "broken_bonds_angstrom": {"Ga4–O79": 2.84, "In22–O241": 2.81, "In28–O223": 3.1, "In37–O67": 2.51, "In37–O188": 2.96, "Zn54–O61": 3.14, "Zn56–O194": 2.69, "Zn60–O68": 2.49}}]}, "charge +2": {"r²SCAN": [{"eV_higher": 0.5, "net_spin_moment_mu_B": 2, "new_bonds_angstrom": {"Ga9–O231": 2.11, "In26–O234": 2.47, "In30–O184": 2.17, "In30–O244": 2.43, "Zn49–O61": 2.06, "Zn49–O202": 2.19, "Zn53–O123": 2.21, "Zn54–O108": 2.19, "O65–W246": 1.9, "O67–W246": 2.06, "O176–H247": 1.0, "O194–W246": 1.93, "O241–W246": 2.06, "O245–W246": 1.95}, "broken_bonds_angstrom": {"Ga20–O242": 2.72, "In25–O184": 2.76, "In30–O176": 3.47, "Zn49–O100": 3.13, "Zn49–O178": 2.79, "Zn54–O61": 3.29}}, {"eV_higher": 0.54, "net_spin_moment_mu_B": 0, "new_bonds_angstrom": {"In28–O212": 2.32, "Zn52–O188": 2.18, "O65–W246": 1.93, "O67–W246": 2.02, "O127–H247": 0.98, "O194–W246": 1.83, "O241–W246": 2.01, "O245–W246": 1.96}, "broken_bonds_angstrom": {"In28–O223": 2.59, "Zn56–O194": 2.56}}, {"eV_higher": 0.87, "net_spin_moment_mu_B": 0, "new_bonds_angstrom": {"Ga9–O231": 2.19, "In22–W246": 2.92, "In30–O184": 2.13, "Zn49–O61": 2.1, "Zn53–O123": 2.19, "Zn54–O108": 2.19, "O65–W246": 1.82, "O67–W246": 2.15, "O176–H247": 0.99, "O194–W246": 1.99, "O241–W246": 1.88, "O245–W246": 1.82}, "broken_bonds_angstrom": {"In22–O65": 3.16, "In22–O241": 2.81, "In25–O184": 3.04, "In30–O176": 3.57, "Zn49–O178": 2.69, "Zn52–O245": 2.78, "Zn54–O61": 3.07}}, {"eV_higher": 0.93, "net_spin_moment_mu_B": 0, "new_bonds_angstrom": {"In30–O184": 2.16, "In37–W246": 3.13, "Zn52–O179": 2.22, "Zn53–O123": 2.29, "Zn54–O108": 2.19, "O65–W246": 1.94, "O67–W246": 1.86, "O176–H247": 0.98, "O194–W246": 1.94, "O241–W246": 1.99, "O245–W246": 1.89}, "broken_bonds_angstrom": {"In25–O184": 3.1, "In30–O176": 3.23, "In37–O67": 3.12, "Zn50–O220": 2.97, "Zn52–O245": 2.37, "Zn54–O61": 3.07, "Zn56–O194": 2.65}}, {"eV_higher": 1.02, "net_spin_moment_mu_B": 0, "new_bonds_angstrom": {"Ga9–O128": 1.94, "Ga9–O231": 1.92, "Ga16–O68": 2.08, "In25–O221": 2.29, "In26–O234": 2.45, "In28–O212": 2.4, "In30–O184": 2.14, "In30–O244": 2.47, "In37–O130": 2.13, "In37–O214": 2.35, "Zn51–O103": 2.24, "Zn52–O188": 2.04, "Zn53–O123": 2.16, "Zn54–O108": 2.11, "O65–W246": 1.9, "O67–W246": 2.02, "O176–H247": 1.0, "O194–W246": 1.85, "O241–W246": 1.99, "O245–W246": 1.87}, "broken_bonds_angstrom": {"Ga9–O121": 2.9, "Ga9–O203": 4.19, "Ga9–O221": 2.85, "In25–O184": 3.39, "In30–O176": 3.5, "In34–O103": 2.79, "In37–O188": 2.72, "Zn54–O61": 3.88, "Zn56–O194": 2.55, "Zn60–O68": 2.47}}, {"eV_higher": 1.05, "net_spin_moment_mu_B": 0, "new_bonds_angstrom": {"Ga9–O231": 2.14, "In30–O184": 2.13, "Zn53–O123": 2.22, "Zn54–O108": 2.19, "O65–W246": 1.96, "O67–W246": 2.01, "O176–H247": 0.99, "O194–W246": 1.85, "O241–W246": 2.01, "O245–W246": 1.88}, "broken_bonds_angstrom": {"In25–O184": 2.96, "In30–O176": 3.42, "Zn54–O61": 3.09, "Zn56–O194": 2.45}}, {"eV_higher": 1.11, "net_spin_moment_mu_B": 0, "new_bonds_angstrom": {"Ga9–O231": 2.09, "In30–O184": 2.14, "In30–O244": 2.48, "Zn52–O188": 2.2, "Zn53–O123": 2.28, "Zn54–O108": 2.19, "O65–W246": 1.94, "O67–W246": 2.04, "O176–H247": 0.99, "O194–W246": 1.84, "O241–W246": 1.99, "O245–W246": 1.88}, "broken_bonds_angstrom": {"In25–O184": 2.91, "In30–O176": 3.47, "Zn54–O61": 3.08, "Zn56–O194": 2.46}}, {"eV_higher": 1.15, "net_spin_moment_mu_B": 0, "new_bonds_angstrom": {"In30–O184": 2.15, "Zn52–W246": 2.56, "Zn53–O123": 2.13, "Zn54–O108": 2.19, "O65–W246": 2.65, "O67–W246": 1.79, "O109–W246": 2.6, "O176–H247": 0.99, "O194–W246": 1.97, "O241–W246": 1.98, "O245–W246": 1.8}, "broken_bonds_angstrom": {"In22–O241": 2.69, "In25–O184": 3.14, "In30–O176": 3.53, "Zn52–O67": 2.94, "Zn52–O245": 2.77, "Zn54–O61": 3.18, "Zn56–O105": 2.66}}, {"eV_higher": 1.34, "net_spin_moment_mu_B": 2, "new_bonds_angstrom": {"O65–W246": 1.9, "O67–W246": 2.0, "O194–W246": 1.91, "O241–W246": 2.26, "O241–H247": 0.98, "O245–W246": 1.95}, "broken_bonds_angstrom": {"In22–O241": 2.73}}, {"eV_higher": 1.53, "net_spin_moment_mu_B": 0, "new_bonds_angstrom": {"Ga9–O231": 2.14, "In22–W246": 3.04, "In26–O234": 2.41, "In28–O212": 2.44, "In37–O130": 2.2, "Zn49–O61": 2.1, "O65–W246": 1.74, "O67–W246": 1.94, "O194–W246": 1.87, "O241–W246": 2.25, "O241–H247": 1.0, "O245–W246": 1.97}, "broken_bonds_angstrom": {"In22–O65": 3.09, "In22–O66": 3.06, "In22–O241": 2.76, "In36–O130": 3.32, "Zn49–O178": 3.09, "Zn56–O194": 2.9}}, {"eV_higher": 1.66, "net_spin_moment_mu_B": 2, "new_bonds_angstrom": {"In28–O212": 2.44, "Zn52–O188": 2.17, "O65–W246": 1.88, "O67–W246": 2.01, "O109–H247": 1.33, "O194–W246": 1.9, "O241–W246": 2.08, "O245–W246": 2.09, "O245–H247": 1.1}}, {"eV_higher": 1.75, "net_spin_moment_mu_B": 2, "new_bonds_angstrom": {"Ga9–O231": 2.29, "O65–W246": 2.08, "O65–H247": 1.0, "O67–W246": 2.11, "O109–W246": 2.38, "O194–W246": 1.94, "O241–W246": 1.96, "O245–W246": 1.96}, "broken_bonds_angstrom": {"In22–O65": 2.64, "Zn50–O220": 3.42, "Zn60–O62": 2.89}}, {"eV_higher": 1.8, "net_spin_moment_mu_B": 0, "new_bonds_angstrom": {"Ga9–O231": 2.17, "In26–O234": 2.43, "Zn49–O61": 2.12, "O65–W246": 1.96, "O67–W246": 1.91, "O194–W246": 1.83, "O241–W246": 2.3, "O241–H247": 0.99, "O245–W246": 1.91}, "broken_bonds_angstrom": {"In22–O66": 2.85, "In22–O241": 2.67, "In36–O130": 3.17, "Zn49–O178": 2.94, "Zn52–O245": 2.31, "Zn56–O194": 2.69}}, {"eV_higher": 1.95, "net_spin_moment_mu_B": 0, "new_bonds_angstrom": {"Ga9–O231": 2.16, "In37–O130": 2.2, "Zn49–O61": 2.15, "Zn52–O188": 2.11, "O65–H247": 1.02, "O67–W246": 1.89, "O109–W246": 2.2, "O194–W246": 1.84, "O241–W246": 2.06, "O245–W246": 1.87, "W246–H247": 2.13}, "broken_bonds_angstrom": {"In36–O130": 2.83, "Zn49–O178": 2.72, "Zn56–O194": 2.54}}]}, "charge +1": {"HSE06": [{"eV_higher": 0.33, "net_spin_moment_mu_B": 1, "new_bonds_angstrom": {"In37–O130": 2.3, "In37–H247": 2.06, "O65–W246": 1.99, "O67–W246": 1.86, "O194–W246": 1.93, "O241–W246": 2.02, "O245–W246": 2.02, "W246–H247": 1.73}, "broken_bonds_angstrom": {"In36–O130": 2.86, "In37–O67": 3.41, "Zn56–O194": 2.56}}], "r²SCAN": [{"eV_higher": 0.07, "net_spin_moment_mu_B": 1, "new_bonds_angstrom": {"In37–H247": 2.03, "O65–W246": 1.98, "O67–W246": 1.88, "O194–W246": 1.92, "O241–W246": 2.04, "O245–W246": 2.02, "W246–H247": 1.74}, "broken_bonds_angstrom": {"In36–O130": 2.64, "In37–O67": 3.45, "Zn56–O194": 2.67}}, {"eV_higher": 0.2, "net_spin_moment_mu_B": 1, "new_bonds_angstrom": {"In22–O176": 2.16, "In30–O184": 2.2, "Zn53–O123": 2.27, "Zn54–O108": 2.11, "O65–W246": 1.76, "O67–W246": 2.04, "Si147–H247": 1.48, "O176–W246": 2.04, "O194–W246": 2.09, "O241–W246": 1.99, "O245–W246": 1.99}, "broken_bonds_angstrom": {"Ga11–O65": 3.58, "Ga20–O242": 2.66, "In22–O65": 3.16, "In25–O184": 2.83, "In30–O176": 5.09, "Zn54–O61": 3.14, "Si147–O176": 3.26}}, {"eV_higher": 0.63, "net_spin_moment_mu_B": 1, "new_bonds_angstrom": {"Ga9–O231": 2.19, "In22–W246": 2.96, "In26–O234": 2.44, "In28–O212": 2.39, "Zn49–O61": 2.1, "O65–W246": 1.83, "O67–W246": 2.05, "O194–W246": 1.87, "O241–W246": 2.26, "O241–H247": 0.99, "O245–W246": 1.99}, "broken_bonds_angstrom": {"In22–O65": 3.12, "In22–O66": 2.96, "In22–O241": 2.78, "In36–O130": 3.08, "Zn49–O178": 2.92, "Zn56–O194": 2.82}}]}, "charge 0": {"r²SCAN": [{"eV_higher": 0.39, "net_spin_moment_mu_B": 0, "new_bonds_angstrom": {"In30–O184": 2.18, "In37–W246": 3.0, "Zn54–O108": 2.19, "O65–W246": 1.94, "O67–W246": 1.85, "O176–H247": 1.0, "O194–W246": 2.03, "O241–W246": 2.06, "O245–W246": 2.0}, "broken_bonds_angstrom": {"In25–O184": 3.1, "In30–O176": 3.17, "In37–O67": 3.26, "Zn50–O220": 2.93, "Zn54–O61": 3.04, "Zn56–O194": 2.62}}, {"eV_higher": 0.62, "net_spin_moment_mu_B": 0, "new_bonds_angstrom": {"In28–O212": 2.3, "In37–Zn56": 2.82, "In37–W246": 2.9, "O65–W246": 1.98, "O67–W246": 1.8, "O194–W246": 2.17, "O194–H247": 1.04, "O241–W246": 2.16, "O245–W246": 2.05}, "broken_bonds_angstrom": {"In28–O223": 2.9, "In37–O67": 3.4, "Zn50–O220": 2.88, "Zn56–O194": 2.77}}, {"eV_higher": 1.4, "net_spin_moment_mu_B": 0, "new_bonds_angstrom": {"In22–O136": 2.35, "In22–W246": 2.9, "In28–O212": 2.35, "In37–W246": 2.95, "O65–W246": 1.81, "O67–W246": 1.93, "O194–W246": 1.93, "O241–H247": 0.97, "O245–W246": 2.02}, "broken_bonds_angstrom": {"In22–O65": 2.84, "In22–O66": 3.15, "In22–O209": 3.59, "In36–O130": 2.81, "In37–O67": 3.07, "Zn50–O220": 2.79, "Zn56–O194": 2.76}}]}}, "charges_tried_and_not_held_with_the_passivant": {"HSE06": {"−1": "an electron lay in the stack's own empty states, wholly or in part"}, "r²SCAN": {"−1": "an electron lay in the stack's own empty states, wholly or in part", "−2": "an electron lay in the stack's own empty states, wholly or in part"}}, "run_times": ["r²SCAN relaxation in our DFT code, 147 runs (245 to 246 atoms): 71 to 1,723 s each on 16 vCPUs (AMD EPYC, AMD EPYC 9R45, Intel Xeon, Intel Xeon 6975P-C, Intel Xeon Platinum 8488C).", "search of the defect's forms with the learned potential PET-MAD, 6 runs (245 to 246 atoms): 307 to 744 s each on 16 vCPUs (AMD EPYC, Intel Xeon).", "r²SCAN single point with a search for lower states in our DFT code, 18 runs (245 to 246 atoms): 120 to 1,134 s each on 16 vCPUs (AMD EPYC, AMD EPYC 9R45, Intel Xeon, Intel Xeon 6975P-C).", "r²SCAN rough single points on the proposed forms in our DFT code, 16 runs (245 to 246 atoms): 33 to 260 s each on 16 vCPUs (AMD EPYC, AMD EPYC 9755, AMD EPYC 9R45, Intel Xeon, Intel Xeon 6975P-C).", "relaxations with a learned potential, and not DFT, 22 runs (245 to 246 atoms): 7 to 30 s each on one shared H100.", "HSE06 relaxation in our DFT code, 6 runs (245 to 246 atoms): 16 to 69 s each on one H200.", "HSE06 single point with a search for lower states in our DFT code, 2 runs (245 to 246 atoms): 36 to 39 s each on one H200.", "HSE06 relaxation in our DFT code, 2 runs (245 atoms): 461 to 543 s each on 16 vCPUs (AMD EPYC).", "HSE06 relaxation in our DFT code, 6 runs (245 to 246 atoms): 452 to 2,391 s each on 32 vCPUs (AMD EPYC, AMD EPYC 9755, Intel Xeon).", "HSE06 single point with a search for lower states in our DFT code, 3 runs (245 atoms): 726 to 5,848 s each on 32 vCPUs (AMD EPYC, Intel Xeon).", "HSE06 relaxation in our DFT code, 9 runs (246 atoms): 21 to 61 s each on one H100.", "HSE06 single point with a search for lower states in our DFT code, 7 runs (246 atoms): 37 to 99 s each on one H100.", "HISS single point with a search for lower states in our DFT code, 7 runs (245 to 246 atoms): 1,069 to 4,197 s each on 32 vCPUs (AMD EPYC, Intel Xeon).", "HISS single point with a search for lower states in our DFT code (245 atoms): 61 s on one H200.", "TASK single point with a search for lower states in our DFT code, 8 runs (245 to 246 atoms): 119 to 1,036 s each on 16 vCPUs (AMD EPYC, Intel Xeon, Intel Xeon 6975P-C).", "HISS single point with a search for lower states in our DFT code (246 atoms): 55 s on one H100.", "TASK single point with a search for lower states in our DFT code (246 atoms): 15 s on one H100.", "r²SCAN relaxation in our DFT code (245 atoms): 18 s on one H100.", "r²SCAN displacements of hydrogen in our DFT code (246 atoms): 829 s on 16 vCPUs (AMD EPYC 9755)."]}